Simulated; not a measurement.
{"formula": "Ba2Ru3B5", "space_group": "C2", "property": "optical response and colour of a metal", "method": {"name": "r²SCAN", "program": "dft", "known_error": "In our tests on 21 metals, its reflectance near 633 nm missed the measured one by 4 percentage points in the median, but by 19 to 28 in copper, TiN and AuAl₂, and in an earlier test by 38 in VN."}, "notes": ["The spectrum is that of independent particles, without local fields or spin–orbit coupling. The free electrons' damping isn't calculated, but taken as 0.1 eV. The transitions between bands are smeared by 0.1 eV, and their lifetimes, which would smooth peaks and dips, are left out.", "A reflectance is a flat surface's at normal incidence, and the colour is that of its mirror reflection in daylight. They and ε are means over polarisations. The film is free-standing and has that mean ε, and the sunlight is AM1.5G. The sphere is far smaller than the wavelength, and a value for a range is a mean over photon energy.", "The lowest plasmon is taken as the first energy at which ε₁ rises through zero with an ε₂ under 2, or under 5 if that zero is sharp. The strongest peak of energy loss can lie far higher. Over 8 eV ε₁ often grazes zero, so the plasmon can be many eV wide, and another zero could have counted. Its energy hasn't been tested against measurement."], "values": {"unscreened_plasma_energy_of_free_electrons_eV": 2.52, "least_unscreened_plasma_energy_over_polarisations_eV": 1.77, "polarisation_of_plasmon_and_onset": "in the direction in which the crystal conducts best", "lowest_plasmon_eV": 12.24, "interband_onset_eV": null, "reflectance_percent": {"450 nm": 42, "550 nm": 44, "633 nm": 42, "650 nm": 41}, "permittivity_at_633_nm": {"ε1": 8.5, "ε2": 14}, "interband_ε2": {"0.5 eV": 23, "0.75 eV": 26, "1 eV": 20, "1.25 eV": 16, "1.5 eV": 15, "2 eV": 14, "3 eV": 12, "5 eV": 8.8}, "colour_CIELAB": {"L*": 72, "a*": -1, "b*": 1, "C*": 2}, "sunlight_absorbed_by_an_opaque_piece_percent": 54, "daylight_through_a_10_nm_film_percent": 30, "width_of_hyperbolic_range_eV": 0.0, "absorption_of_a_small_sphere_in_water_um2_per_um3": {"400 to 700 nm": 13, "700 to 1350 nm": 5.8}, "mean_interband_ε2_from_800_to_2500_nm": 20}, "structure": {"cell": {"a": 11.209, "b": 4.121, "c": 7.905, "beta": 123.74}, "sites": [["Ba", "4c", 0.1712, 0, 0.7858], ["Ru", "2a", 0, 0.2331, 0], ["Ru", "4c", 0.1364, 0.4962, 0.4112], ["B", "2b", 0, 0.4988, 0.5], ["B", "4c", 0.0399, 0.7371, 0.1256], ["B", "4c", 0.1456, 0.0153, 0.3191]], "relaxed_in": "r²SCAN", "starting_structure": "a calculated one from the Alexandria database"}, "ground_state": {"method": "r²SCAN", "program": "dft", "energy_above_hull_meV_per_atom": 67, "magnetic_order": "none"}, "notes_on_the_results": {"notes": ["The free electrons' plasma energy is 2.52 eV (3.0 along b, 2.6 at 13° from a and 1.8 at 46° from c). The plasmon is given for light polarised in the direction in which the crystal conducts best. That polarisation's ε₁ first rises through zero at 0.49 eV, but with an ε₂ of 38 that is too damped to count as a plasmon. The lowest zero that is sharp, or has little loss, is the plasmon at 12.24 eV.", "Up to 8 eV, the mean ε₂ of the transitions between bands has a local peak of 27 at 0.6 eV. For light polarised in the direction in which the crystal conducts best, the ε₂ of the transitions between bands is already over 1 at 0.3 eV, the lowest energy that is looked at, so no onset is given. A clear window, in which it stays under 1 just above the plasmon, is looked for only where the plasmon lies under 5 eV.", "At 633 nm, depending on the polarisation, the reflectance runs from 38 to 47%, a contrast of 9 points.", "The absorption of a small sphere of it in water has no strong, clear peak between 0.5 and 5 eV, but rises to 54 μm² per μm³ by 5 eV. The sphere's plasmon needs ε₁ near −3.5 and a small ε₂.", "From 6.23 eV to 7.68 eV, ε₁ is negative for one polarisation and positive for another, and that is the widest of several such stretches. But to count as hyperbolic it has to be larger in size than ε₂ in both, and no such range is 0.05 eV wide. Within that stretch it comes nearest at 6.84 eV, where ε is −0.95 + 5.1i along b and 0.89 + 4.8i at 4° from a."]}, "run_times": {"this_property": ["r²SCAN single point with independent-particle optics (10 atoms, 450 k-points, 114 bands, k·p interpolation between the k-points): 65 s on 16 vCPUs (Intel Xeon)."]}}